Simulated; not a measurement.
{"formula": "AgAuCr2Se4", "space_group": "P-6m2", "property": "relaxed structure and formation energy", "method": {"name": "r²SCAN", "program": "dft", "known_error": "On compounds other than oxides and halides in our tests, it missed measured formation enthalpies by 0.06 eV per atom and volumes by 1.6% on average. Its competing phases and elements may have used any of our builds. Put on one zero, their energies agreed within 0.13 meV per atom in nine of ten, but about one magnetic run in fifty ended in another state."}, "notes": ["A learned potential took the relaxation's first steps, and DFT finished it. No distortion of lower symmetry was looked for, except any that an order of spins or orbitals brings, so the crystal may be unstable against one.", "The values with spin–orbit coupling rest on a further run, with no atom moved and the spins started along c. All the others leave it out.", "The hull is built from a list of measured and predicted phases of these elements, in the same method. Most of those were relaxed by a learned potential and then loosely by DFT, which in a few left the potential's cell as it was.", "In our tests the cohesive energies of 22 transition metals missed by 0.4 eV per atom on average, and a compound carries its elements' errors in proportion.", "A label such as Se1 counts that element's sites, in the structure's order.", "Our list of phases has no other structure of this formula, so none was compared.", "With spin–orbit coupling a gap in r²SCAN is usually too narrow, so it needn't be nearer the real one than the gap without.", "r²SCAN can choose the wrong magnetic order, or give one to a crystal that really has none."], "caution": "Some of these results are doubtful; see the notes after them.", "structure": {"cell": {"a": 3.72, "c": 15.119}, "sites": [["Ag", "1a", 0, 0, 0], ["Au", "1d", "1/3", "2/3", 0.5], ["Cr", "2i", "2/3", "1/3", 0.2526], ["Se", "2g", 0, 0, 0.1638], ["Se", "2h", "1/3", "2/3", 0.3403]], "relaxed_in": "r²SCAN", "before_relaxation": {"source": "a calculated one from the Open Quantum Materials Database", "space_group": "P-6m2", "cell": {"a": 3.718, "c": 15.218}, "sites": [["Ag", "1a", 0, 0, 0], ["Au", "1d", "1/3", "2/3", 0.5], ["Cr", "2i", "2/3", "1/3", 0.2522], ["Se", "2g", 0, 0, 0.1645], ["Se", "2h", "1/3", "2/3", 0.3391]]}}, "values": {"formation_energy_eV_per_atom": -0.565, "energy_above_hull_meV_per_atom": 10, "cohesive_energy_eV_per_atom": 3.49, "band_gap_eV": 0.76, "gap_is_direct": false, "least_direct_gap_eV": 1.38, "density_g_per_cm3": 6.64, "volume_Å3_per_atom": 22.65, "magnetic_order": "antiferromagnetic", "kind_of_order_is_decided_in_this_method": true, "net_moment_μB_per_formula_unit": 0.0, "formation_energy_with_spin_orbit_eV_per_atom": -0.556, "band_gap_with_spin_orbit_eV": 0.57, "dimensions_of_bonding": 3, "is_polar": false, "nearest_neighbours_Å": {"Au–Se": 2.41, "Ag–Se": 2.48, "Cr–Se": 2.52}, "neighbours": {"Ag": "2 Se at 2.48 Å (180° apart)", "Au": "2 Se at 2.41 Å (180° apart)", "Cr": "6 Se (3 at 2.52 and 3 at 2.53 Å) [CrSe₆ octahedron, angles 85 to 95°]", "Se1": "1 Ag at 2.48 Å and 3 Cr at 2.53 Å", "Se2": "1 Au at 2.41 Å and 3 Cr at 2.52 Å"}, "shortest_distances_of_other_pairs_Å": {"Ag–Ag": 3.72, "Au–Au": 3.72, "Cr–Cr": 3.72}, "lowest_mixture_of_other_formulas": [{"formula": "AgCr2Se4", "space_group": "Fd-3m", "share_of_atoms": 0.7, "formation_energy_eV_per_atom": -0.652, "structure_is_by_analogy": true}, {"formula": "AuCrSe2", "space_group": "R-3m", "share_of_atoms": 0.2, "formation_energy_eV_per_atom": -0.561, "structure_is_by_analogy": true}, {"formula": "AgAu3", "space_group": "Pm-3m", "share_of_atoms": 0.1, "formation_energy_eV_per_atom": -0.06, "structure_is_from": "the Materials Project"}], "energy_above_that_mixture_meV_per_atom": 10}, "notes_on_the_results": {"notes": ["Through its 6 Se, Cr shares edges with 6 Cr. That count leaves out Ag and Au.", "The formation energy is relative to fcc Ag, fcc Au, antiferromagnetic bcc Cr and trigonal Se.", "The band gap is indirect, from Γ to a point near k = (0.32, 0, 0). The least direct gap lies at Γ. Here k is in the reciprocal axes of the conventional cell.", "Without a U, the gap in r²SCAN of a compound with moments on an open d shell can be several times too narrow."]}, "run_times": {"relaxation_and_ground_state": ["The learned potential PET-OMat, first guess at the structure, which DFT may not use (8 atoms): 10 s on 4 vCPUs (AMD EPYC).", "r²SCAN single point, 13 runs: from 11 s (8 atoms, 128 k-points, light settings) to 69 s (16 atoms, 64 k-points, spin-polarised, light settings) on 4 vCPUs (AMD EPYC), summing to 7.7 min.", "r²SCAN single point, 2 runs (32 atoms, 32 k-points, spin-polarised, light settings): 38 to 42 s each on 16 vCPUs (AMD EPYC).", "r²SCAN relaxation (8 atoms, 128 k-points, spin-polarised, 5 steps): 36 s on 4 vCPUs (AMD EPYC).", "r²SCAN single point with band energies, 3 runs (8 atoms, 300 k-points, spin-polarised): from 12 s (bands at 45 k-points) to 17 s (bands at 96 k-points) on 16 vCPUs (AMD EPYC), summing to 45 s.", "r²SCAN single point with band energies (8 atoms, 98 k-points, bands at 11 k-points, spin-polarised): 25 s on 4 vCPUs (AMD EPYC).", "r²SCAN+SOC single point with band energies, 2 runs (8 atoms, 98 k-points): 40 s (bands at 11 k-points) and 1.8 min (with a search for the band edges over many further k-points) on 16 vCPUs (AMD EPYC).", "Together these used 1.8 vCPU-hours."]}}